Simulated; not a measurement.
{"formula": "Ti2O3", "space_group": "R-3c", "property": "relaxed structure and ground state", "method": {"name": "optB88-vdW", "program": "VASP 6.6.1", "in_general": "The crystal is relaxed with density functional theory in VASP, a plane-wave PAW code, using optB88-vdW, a nonlocal van der Waals functional, with spin. DFT starts from a learned potential's guess (PET-MAD or PET-OMat) where that lies near the starting structure, and from the starting structure too where the guess goes far. A few collinear magnetic orders are tried wherever a moment survives, and the relaxation keeps the starting symmetry unless such an order lowers it. All this is at 0 K, for perfectly ordered crystals, without zero-point energy, spin–orbit coupling or a Hubbard U. VASP gives the energies, forces and stresses, and our own optimiser moves the atoms and the cell, with the stress corrected for the finite cutoff."}, "structure": {"cell": {"a": 5.095, "c": 13.915}, "sites": [["Ti", "12c", 0, 0, 0.1545], ["O", "18e", 0.3131, 0, 0.25]], "relaxed_in": "optB88-vdW", "starting_structure": "a measured one from the Crystallography Open Database", "before_relaxation": {"space_group": "R-3c", "cell": {"a": 5.149, "c": 13.642}, "sites": [["Ti", "12c", 0, 0, 0.155], ["O", "18e", 0.317, 0, 0.25]]}}, "values": {"volume_Å3_per_atom": 10.43, "density_g_per_cm3": 4.58, "formation_energy_eV_per_atom": -3.193, "band_gap_eV": 0.0, "magnetic_order": "none"}, "measured": ["Measured at an unlisted temperature: a = 5.149 Å and c = 13.642 Å (Zeitschrift für Kristallographie 117, 235, 1962; COD 9008082). The relaxed volume is 0.1% smaller. In the measured cell, the relaxed fractional coordinates put every atom within 0.02 Å of its measured place."], "notes_on_the_results": {"notes": ["Relaxed Ti₂O₃: space group R-3c, 10 atoms in the primitive cell, 10.43 Å³ per atom, 4.58 g/cm³", "Neighbours: Ti has 6 O (3 at 2.01 and 3 at 2.08 Å) [TiO₆ octahedron, angles 83 to 98°]. O has 4 Ti (2 at 2.01 and 2 at 2.08 Å). The shortest Ti–Ti distance is 2.66 Å.", "Formation energy: −3.193 eV per atom, from hcp Ti (space group P6_3/mmc) and O₂ molecules.", "Magnetism: no moments. No lower state came from starting with parallel or opposed spins.", "Band gap (optB88-vdW): none, so it is a metal. The density of states at the Fermi level, averaged over about 0.1 eV, is 0.39 per eV per atom."]}, "run_times": {"this_calculation": ["VASP, optB88-vdW single point, 8 runs (10 atoms): from 29 s (128 k-points, light settings) to 2.2 min (448 k-points) on 16 vCPUs, summing to 7.6 min.", "VASP, optB88-vdW single point, 2 runs (20 atoms, 64 k-points, spin-polarised, light settings): 2.5 to 3.0 min each on 32 vCPUs (AMD EPYC).", "The learned potential PET-OMat, finite-difference Hessian to precondition DFT's relaxation, 2 runs (10 atoms): 13 to 14 s each on 4 vCPUs.", "VASP, optB88-vdW relaxation, 2 runs (10 atoms): 3.0 min (6×6×6 k-mesh, 4 steps) and 3.4 min (448 k-points, 3 steps) on 16 vCPUs (Intel Xeon).", "VASP, optB88-vdW single point with band energies (10 atoms, 448 k-points, bands at 162 k-points): 2.9 min on 16 vCPUs (Intel Xeon).", "Together these used 7.4 vCPU-hours."]}}